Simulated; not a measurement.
{"formula": "Sc6Ag5Au", "space_group": "Cmmm", "property": "optical response and colour of a metal", "method": {"name": "r²SCAN", "program": "dft", "known_error": "In our tests on 21 metals, its reflectance near 633 nm missed the measured one by 4 percentage points in the median, but by 19 to 28 in copper, TiN and AuAl₂, and in an earlier test by 38 in VN."}, "notes": ["The spectrum is that of independent particles, without local fields or spin–orbit coupling. The free electrons' damping isn't calculated, but taken as 0.1 eV. The transitions between bands are smeared by 0.1 eV, and their lifetimes, which would smooth peaks and dips, are left out.", "A reflectance is a flat surface's at normal incidence, and the colour is that of its mirror reflection in daylight. They and ε are means over polarisations. The film is free-standing and has that mean ε, and the sunlight is AM1.5G. The sphere is far smaller than the wavelength, and a value for a range is a mean over photon energy. The dip is the lowest clear local minimum from 390 to 750 nm, and its place is only rough.", "r²SCAN puts the filled d bands of Ag too high, so any transitions from them begin too low, in a true metal by some tenths of an eV.", "The lowest plasmon is taken as the first energy at which ε₁ rises through zero with an ε₂ under 2, or under 5 if that zero is sharp. The strongest peak of energy loss can lie far higher. Over 8 eV ε₁ often grazes zero, so the plasmon can be many eV wide, and another zero could have counted. Its energy hasn't been tested against measurement."], "structure": {"cell": {"a": 4.82, "b": 14.474, "c": 6.812}, "sites": [["Sc", "4k", 0, 0, 0.2544], ["Sc", "8n", 0, 0.3351, 0.2504], ["Ag", "2b", 0.5, 0, 0], ["Ag", "4i", 0, 0.1656, 0], ["Ag", "4j", 0, 0.1715, 0.5], ["Au", "2c", 0.5, 0, 0.5]], "relaxed_in": "r²SCAN", "starting_structure": "a calculated one from the Alexandria database"}, "values": {"unscreened_plasma_energy_of_free_electrons_eV": 4.62, "least_unscreened_plasma_energy_over_polarisations_eV": 4.48, "polarisation_of_plasmon_and_onset": "none, as they are those of the mean ε", "lowest_plasmon_eV": 11.14, "interband_onset_eV": null, "reflectance_percent": {"450 nm": 37, "550 nm": 30, "633 nm": 44, "650 nm": 48}, "permittivity_at_633_nm": {"ε1": -2.3, "ε2": 6.0}, "dip_in_reflectance": {"wavelength_nm": 530, "reflectance_percent": 30}, "interband_ε2": {"0.5 eV": 69, "0.75 eV": 20, "1 eV": 8.2, "1.25 eV": 7.6, "1.5 eV": 7.3, "2 eV": 5.6, "3 eV": 7.9, "5 eV": 6.1}, "plasmonic_quality_−ε1/ε2_at_633_nm": 0.39, "colour_CIELAB": {"L*": 64, "a*": 12, "b*": -3, "C*": 12}, "sunlight_absorbed_by_an_opaque_piece_percent": 42, "daylight_through_a_10_nm_film_percent": 54, "width_of_hyperbolic_range_eV": 0.0, "absorption_of_a_small_sphere_in_water_um2_per_um3": {"400 to 700 nm": 27, "700 to 1350 nm": 10}, "mean_interband_ε2_from_800_to_2500_nm": 16}, "ground_state": {"method": "r²SCAN", "program": "dft", "energy_above_hull_meV_per_atom": 12, "magnetic_order": "none"}, "notes_on_the_results": {"notes": ["The free electrons' plasma energy is 4.62 eV (4.5 along a, 4.5 along b and 4.9 along c). The mean ε₁ first rises through zero at 2.15 eV, but with an ε₂ of 5.8 that is too damped to count as a plasmon. The lowest zero that is sharp, or has little loss, is the plasmon at 11.14 eV.", "Up to 8 eV, the mean ε₂ of the transitions between bands has local peaks of 8.6 at 2.7 eV and 12 at 6.2 eV. It is already over 1 at 0.3 eV, the lowest energy that is looked at, so no onset is given. A clear window, in which it stays under 1 just above the plasmon, is looked for only where the plasmon lies under 5 eV.", "Between 0.5 and 5 eV, a small sphere of it in water absorbs with its most prominent peak at 3.88 eV, where its cross-section for each volume is 53 μm² per μm³ and ε is −0.07 + 5.2i for the polarisation that absorbs most. The sphere's plasmon needs ε₁ near −3.5 and a small ε₂.", "From 3.74 eV to 3.89 eV, ε₁ is negative for one polarisation and positive for another, and that is the widest of several such stretches. But to count as hyperbolic it has to be larger in size than ε₂ in both, and no such range is 0.05 eV wide. Within that stretch it comes nearest at 3.85 eV, where ε is 0.08 + 5.8i along a, −0.18 + 5.5i along b and 0.20 + 5.6i along c."]}, "run_times": {"this_property": ["r²SCAN single point with independent-particle optics (12 atoms, 270 k-points, 135-point k-mesh for the optics, 191 bands, k·p interpolation between the k-points): 2.7 min on 4 vCPUs (AMD EPYC)."]}}